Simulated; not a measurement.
{"material": "amorphous SiO₂/largely crystalline HfO₂ with an oxide layer of 50% Be and 50% Ho, at 10.9×10¹⁴ cations/cm²", "family": "thinner and thicker dipole layers between amorphous silica and largely crystalline hafnia", "design": {"dopant": "Ho", "codopant": "Be", "share": 50, "cations": 12}, "added_cations_1e14_per_cm2": {"Be": 5.44, "Ho": 5.44}, "method": "Learned potentials made this structure. NEP89 quenched the two films, and PET-MAD relaxed them, and then, with every mass set to 25 u, melted the middle of the stack at 5000 K, held it at 3200 K for 4.5 ps, cooled it to 1400 K in 9 ps and then to 100 K, and relaxed it. r²SCAN in our DFT code at 500 eV (PAW, Γ point, dipole correction) then relaxed it for up to 12 steps, towards 0.12 eV/Å. Atoms tagged 0 stayed where the potentials put them, and those tagged 2 moved as one body. The undoped stacks' and crystalline oxides' values were calculated beforehand in our DFT code, with the same PAW files. A threshold shift is the vacuum step of a blank, which is the same stack with a layer of HfO₂, less this stack's. The learned potential is poor for open 4f shells, so it melted Y in place of Ho, and only the DFT relaxation tells the two apart. There Ho is trivalent, with its 4f electrons held in the core, so their levels are left out of the gap. The blank's layer has as many cations as this one. What HSE06 adds to the blank is taken from a blank with eight. No cell was tested for whether bonds still join the silica to the hafnia.", "check_against_measurements": "At this dose the method failed its check. With La, Al and Y, mean shifts from the blank were 0.37 V off, where predicting no shift gives 0.29, though the three came out in the measured order. From the stack with no layer, which wasn't the check's zero, they were 0.20 V off. The measured values were interpolated or scaled from other doses, and the other elements and quantities are unchecked at this one. No measured shift was compared for Be. No measured shift was compared for Ho.", "limits": "There is no silicon channel, gate metal or fixed charge, and the layer was put at the interface by hand. The potentials have no explicit long-range electrostatics. PET-MAD's energies favour large dipoles more than r²SCAN's do, so it probably exaggerates differences between layers. The slab's free faces can set its gap. The melt's height is fixed by an assumed volume for each oxide, which the added thickness mostly repeats.", "note": "This is one small glass. Its step scatters from glass to glass by 0.6 to 1.2 V, depending on the layer, so only the mean of many is a prediction. A state's shares are as our DFT code divides it among the atoms, and another division would give other shares.", "caution": "Some of these results are doubtful; see the notes after them.", "zero_of_the_shifts": "The blank only adds HfO₂ to HfO₂, which should shift nothing, yet its vacuum step lies 0.41 ± 0.05 V from that of the stack with no layer, for an unknown cause. So the zero of these shifts is unsure by about that much, and those from the blank were mostly more negative than the measured ones. This layer's mean shift is negative from the blank and positive from the stack with no layer, so the calculation doesn't show which way it moves a threshold.", "threshold_shift_of_all_cells_V": {"mean": -0.375, "standard_error": 0.075, "cells": 128, "mean_from_the_stack_with_no_layer": 0.035}, "r2SCAN": {"vacuum_step_hafnia_less_silica_eV": -0.087, "slab_gap_eV": 4.259, "highest_filled_state_shares": {"O": 0.95, "Si": 0.0, "Hf": 0.02, "Ho": 0.01, "Be": 0.02}, "lowest_empty_state_shares": {"O": 0.7, "Si": 0.24, "Hf": 0.01, "Ho": 0.02, "Be": 0.02}, "threshold_shift_V": -1.656, "largest_force_left_eV_per_angstrom": 0.067, "dopants": {"Be": {"effective_coordination_number": 3.29, "oxygen_bond_angstrom": 1.587, "share_of_its_oxygens_on_Si": 0.59, "share_of_its_oxygens_on_Hf": 0.12}, "Ho": {"effective_coordination_number": 5.42, "oxygen_bond_angstrom": 2.257, "share_of_its_oxygens_on_Si": 0.36, "share_of_its_oxygens_on_Hf": 0.48}}, "Si_O_Si_bridges": 41, "oxygens_on_one_Si": 14, "O_O_bonds": 0}, "structure_from_the_learned_potentials": {"cell_angstrom": [10.5, 10.5, 29.0], "elements": "O O O O Si O O Si Si Si O O Si O O O O Si Si O O O O O Si Si O Si O O O O O Si Si Si O Si Si Si Si O O O O O O Si O O O O O O O O O O Si Si Si O O Si O O Si O O O Si O O O O O Hf O O Hf O O O O Hf O O O O O O O Hf O Hf O Hf O O Hf O O Hf Hf Hf Hf O Hf Hf O O Hf O O Hf O O O O O O Hf Hf O Hf O O O O O Hf Hf Hf O O Hf O Hf O O Hf O O O O O O Ho Be O O Be O Ho Ho Ho Ho Be O O Be Ho O O O O O O O Be Be", "tags": "101101000001100010010001011001010111111110001101100101011110111010010001211112222122122111112211122211121112211212122121211121121212222212211222111111111111111111111111111", "positions_angstrom": [[2.923, 8.914, 9.511], [8.428, 9.501, 7.33], [1.296, 2.546, 9.472], [2.646, 7.757, 11.992], [6.46, 1.243, 5.854], [9.269, 6.341, 9.91], [7.334, 5.438, 5.571], [0.918, 10.482, 6.368], [5.293, 10.36, 8.099], [8.407, 6.592, 6.029], [3.147, 2.494, 5.937], [0.226, 4.082, 12.8], [8.239, 7.507, 10.729], [2.041, 4.934, 5.907], [6.105, 4.55, 7.821], [6.341, 0.931, 7.446], [5.314, 0.096, 9.688], [0.314, 2.493, 8.181], [7.405, 8.448, 8.026], [2.255, 1.575, 11.773], [0.814, 1.424, 7.091], [8.409, 8.034, 5.199], [5.873, 8.886, 7.637], [4.817, 5.201, 10.066], [0.693, 5.272, 6.775], [8.128, 9.923, 16.183], [9.638, 10.099, 15.524], [3.574, 0.929, 5.982], [9.287, 2.164, 8.574], [5.257, 2.694, 9.446], [3.861, 0.274, 7.458], [5.009, 1.687, 11.786], [2.281, 0.068, 5.47], [1.376, 9.264, 9.136], [3.593, 8.634, 10.975], [1.132, 5.352, 12.371], [4.944, 6.205, 12.605], [0.469, 6.44, 9.535], [8.756, 2.277, 10.154], [10.446, 3.341, 14.266], [3.666, 0.973, 12.397], [7.872, 6.982, 7.521], [10.147, 10.115, 5.42], [5.003, 0.852, 5.184], [8.19, 10.15, 17.834], [0.536, 8.029, 9.77], [0.218, 3.897, 7.44], [5.793, 1.501, 10.386], [3.774, 0.982, 14.003], [9.927, 5.966, 6.004], [1.153, 6.205, 8.003], [7.077, 6.241, 10.817], [7.592, 0.254, 5.194], [3.813, 9.935, 11.888], [3.555, 4.084, 7.948], [7.406, 1.422, 10.463], [4.941, 7.803, 10.617], [1.617, 10.348, 15.64], [1.032, 1.496, 10.707], [6.264, 4.364, 6.189], [5.396, 6.316, 11.084], [0.987, 0.038, 10.009], [1.092, 5.527, 10.698], [4.898, 4.13, 8.861], [8.357, 3.793, 10.411], [6.743, 2.852, 5.739], [3.355, 4.049, 6.322], [2.626, 5.206, 12.922], [0.94, 9.397, 7.572], [4.732, 4.597, 5.634], [8.635, 9.6, 5.721], [7.686, 8.522, 9.618], [4.608, 9.548, 22.001], [4.181, 0.624, 16.519], [0.633, 9.38, 13.384], [8.336, 5.712, 17.905], [9.817, 4.244, 18.411], [7.377, 0.802, 23.76], [2.08, 9.547, 21.794], [0.837, 2.549, 23.383], [7.377, 7.804, 23.772], [3.279, 7.08, 14.592], [7.377, 4.297, 23.766], [4.934, 4.303, 23.809], [4.492, 0.719, 18.533], [4.934, 7.797, 23.811], [4.613, 2.551, 21.996], [8.191, 7.882, 20.151], [8.563, 0.762, 20.143], [8.546, 4.286, 20.139], [3.232, 6.044, 17.941], [7.022, 0.335, 15.522], [6.082, 2.549, 23.389], [9.856, 9.548, 22.003], [4.434, 4.143, 18.064], [0.797, 7.696, 19.771], [7.057, 2.656, 19.575], [4.935, 0.801, 23.811], [7.328, 6.057, 21.811], [6.081, 9.548, 23.392], [5.592, 5.169, 16.773], [3.342, 7.711, 20.125], [9.816, 0.909, 18.51], [0.832, 6.049, 23.385], [1.858, 2.55, 19.724], [1.689, 9.429, 19.605], [0.701, 0.818, 19.97], [3.494, 7.799, 22.28], [6.077, 6.05, 23.392], [0.65, 4.227, 19.964], [0.537, 2.503, 17.93], [8.741, 7.801, 22.294], [3.247, 4.278, 20.011], [7.327, 9.55, 21.807], [7.404, 6.002, 19.722], [4.611, 6.051, 21.992], [10.19, 4.303, 23.814], [6.278, 3.559, 14.257], [2.13, 7.802, 23.758], [0.542, 7.845, 15.868], [9.857, 6.052, 21.999], [1.828, 6.005, 19.603], [7.257, 9.691, 19.699], [3.225, 0.763, 20.127], [3.497, 4.3, 22.277], [6.126, 6.984, 18.643], [6.046, 0.961, 19.942], [2.084, 2.552, 21.794], [5.539, 9.446, 18.737], [2.131, 4.296, 23.752], [4.341, 7.822, 18.292], [3.499, 0.799, 22.278], [8.745, 4.301, 22.292], [10.19, 0.8, 23.812], [9.86, 2.553, 22.0], [0.836, 9.547, 23.384], [3.04, 9.381, 18.045], [8.748, 0.8, 22.289], [2.13, 0.797, 23.748], [3.123, 2.452, 18.164], [6.9, 6.701, 16.624], [2.081, 6.056, 21.799], [10.188, 7.797, 23.816], [7.333, 2.555, 21.805], [3.806, 3.607, 15.929], [5.112, 7.92, 16.393], [8.616, 8.027, 12.133], [3.555, 9.369, 15.346], [8.19, 5.193, 10.24], [7.932, 8.327, 15.902], [0.527, 6.756, 13.038], [0.51, 0.138, 14.465], [8.513, 2.576, 18.171], [1.696, 6.066, 15.961], [5.63, 1.936, 15.506], [9.518, 8.037, 14.217], [4.901, 5.133, 14.642], [0.539, 9.358, 16.413], [0.478, 1.784, 14.351], [8.926, 3.598, 14.655], [1.286, 8.155, 12.753], [2.152, 2.102, 16.026], [0.955, 4.055, 15.365], [9.978, 1.776, 11.139], [0.405, 9.818, 17.947], [5.689, 2.412, 17.884], [5.992, 4.397, 19.514], [0.696, 5.582, 17.875], [7.307, 5.844, 14.871], [7.607, 4.315, 14.536], [3.329, 6.627, 13.048]]}, "structure_after_r2SCAN": {"cell_angstrom": [10.5, 10.5, 29.0], "elements": "O O O O Si O O Si Si Si O O Si O O O O Si Si O O O O O Si Si O Si O O O O O Si Si Si O Si Si Si Si O O O O O O Si O O O O O O O O O O Si Si Si O O Si O O Si O O O Si O O O O O Hf O O Hf O O O O Hf O O O O O O O Hf O Hf O Hf O O Hf O O Hf Hf Hf Hf O Hf Hf O O Hf O O Hf O O O O O O Hf Hf O Hf O O O O O Hf Hf Hf O O Hf O Hf O O Hf O O O O O O Ho Be O O Be O Ho Ho Ho Ho Be O O Be Ho O O O O O O O Be Be", "tags": "101101000001100010010001011001010111111110001101100101011110111010010001211112222122122111112211122211121112211212122121211121121212222212211222111111111111111111111111111", "positions_angstrom": [[2.953, 8.904, 9.474], [8.428, 9.501, 7.33], [1.289, 2.536, 9.465], [2.768, 7.577, 11.848], [6.46, 1.243, 5.854], [9.319, 6.285, 9.833], [7.334, 5.438, 5.571], [0.918, 10.482, 6.368], [5.293, 10.36, 8.099], [8.407, 6.592, 6.029], [3.147, 2.494, 5.937], [0.446, 3.789, 12.537], [8.299, 7.455, 10.638], [2.041, 4.934, 5.907], [6.105, 4.55, 7.821], [6.341, 0.931, 7.446], [5.306, 0.091, 9.678], [0.314, 2.493, 8.181], [7.405, 8.448, 8.026], [2.302, 1.532, 11.66], [0.814, 1.424, 7.091], [8.409, 8.034, 5.199], [5.873, 8.886, 7.637], [4.797, 5.245, 10.006], [0.693, 5.272, 6.775], [8.253, 9.694, 15.816], [9.798, 9.821, 15.249], [3.574, 0.929, 5.982], [9.287, 2.164, 8.574], [5.262, 2.705, 9.463], [3.861, 0.274, 7.458], [5.042, 1.618, 11.769], [2.281, 0.068, 5.47], [1.393, 9.235, 9.129], [3.651, 8.592, 10.922], [1.295, 5.112, 12.19], [5.079, 6.159, 12.508], [0.507, 6.406, 9.513], [8.768, 2.242, 10.155], [10.593, 3.025, 13.979], [3.667, 0.931, 12.328], [7.872, 6.982, 7.521], [10.147, 10.115, 5.42], [5.003, 0.852, 5.184], [8.307, 9.852, 17.459], [0.58, 7.989, 9.782], [0.218, 3.897, 7.44], [5.811, 1.489, 10.368], [3.75, 1.074, 13.91], [9.927, 5.966, 6.004], [1.153, 6.205, 8.003], [7.122, 6.21, 10.676], [7.592, 0.254, 5.194], [3.798, 9.862, 11.896], [3.555, 4.084, 7.948], [7.414, 1.391, 10.424], [5.042, 7.834, 10.549], [1.749, 10.087, 15.393], [1.029, 1.461, 10.675], [6.264, 4.364, 6.189], [5.469, 6.329, 10.988], [0.982, 0.016, 9.961], [1.177, 5.403, 10.552], [4.898, 4.13, 8.861], [8.396, 3.758, 10.447], [6.743, 2.852, 5.739], [3.355, 4.049, 6.322], [2.808, 4.995, 12.692], [0.94, 9.397, 7.572], [4.732, 4.597, 5.634], [8.635, 9.6, 5.721], [7.733, 8.53, 9.6], [4.847, 9.155, 21.588], [4.509, 0.193, 16.188], [0.736, 9.116, 13.152], [8.593, 5.346, 17.501], [10.062, 3.856, 18.007], [7.616, 0.408, 23.347], [2.318, 9.153, 21.381], [1.076, 2.155, 22.97], [7.615, 7.411, 23.359], [3.346, 6.837, 14.401], [7.615, 3.904, 23.353], [5.172, 3.909, 23.396], [4.782, 0.431, 18.164], [5.172, 7.403, 23.398], [4.851, 2.157, 21.582], [8.459, 7.513, 19.75], [8.789, 0.35, 19.747], [8.8, 3.9, 19.726], [3.443, 5.642, 17.559], [7.251, 0.181, 15.107], [6.32, 2.156, 22.976], [10.094, 9.154, 21.59], [4.642, 3.809, 17.7], [1.02, 7.303, 19.451], [7.307, 2.318, 19.171], [5.173, 0.408, 23.398], [7.566, 5.664, 21.398], [6.319, 9.155, 22.979], [5.878, 4.843, 16.453], [3.56, 7.334, 19.72], [10.03, 0.528, 18.138], [1.07, 5.656, 22.972], [2.079, 2.146, 19.319], [1.91, 9.01, 19.2], [0.926, 0.44, 19.58], [3.732, 7.405, 21.867], [6.315, 5.656, 22.979], [0.89, 3.829, 19.563], [0.773, 2.113, 17.542], [8.979, 7.407, 21.881], [3.489, 3.893, 19.612], [7.565, 9.157, 21.394], [7.681, 5.638, 19.321], [4.849, 5.657, 21.579], [10.428, 3.909, 23.4], [6.41, 3.359, 13.929], [2.369, 7.408, 23.345], [0.702, 7.535, 15.59], [10.095, 5.659, 21.586], [2.046, 5.62, 19.231], [7.446, 9.288, 19.304], [3.446, 0.331, 19.689], [3.735, 3.906, 21.864], [6.428, 6.7, 18.291], [6.305, 0.62, 19.537], [2.322, 2.158, 21.381], [5.654, 9.085, 18.435], [2.369, 3.902, 23.338], [4.583, 7.394, 17.924], [3.737, 0.406, 21.864], [8.983, 3.908, 21.879], [10.428, 0.407, 23.399], [10.098, 2.159, 21.586], [1.074, 9.153, 22.971], [3.134, 8.77, 17.483], [8.986, 0.407, 21.876], [2.368, 0.403, 23.335], [3.363, 2.068, 17.766], [7.17, 6.385, 16.273], [2.319, 5.662, 21.386], [10.426, 7.404, 23.403], [7.571, 2.161, 21.392], [3.984, 3.375, 15.636], [5.335, 7.49, 16.029], [8.704, 7.914, 12.044], [3.615, 8.957, 15.274], [8.243, 5.145, 10.199], [8.02, 8.107, 15.526], [0.665, 6.471, 12.896], [0.627, -0.148, 14.224], [8.745, 2.204, 17.767], [1.836, 5.748, 15.65], [5.762, 1.68, 15.145], [9.656, 7.759, 14.015], [5.067, 4.906, 14.426], [0.703, 9.03, 16.124], [0.616, 1.478, 14.04], [9.067, 3.283, 14.312], [1.414, 7.891, 12.615], [2.341, 1.819, 15.652], [1.093, 3.73, 15.088], [9.973, 1.684, 11.114], [0.539, 9.377, 17.649], [5.928, 2.096, 17.482], [6.246, 4.062, 19.12], [0.89, 5.26, 17.53], [7.606, 5.59, 14.51], [7.776, 4.053, 14.175], [3.465, 6.438, 12.886]]}, "notes_on_the_results": {"known_limit": "Where our DFT code holds a lanthanide's 4f shell in the core, it uses pslibrary's PAW files with an added f projector. That projector was set by agreement with VASP, so a repeat in VASP isn't wholly independent. "}, "run_times": ["melt and quench of 2 cells with the learned potential PET-MAD, 64 runs (171 atoms): 2,297 to 5,352 s each on 4 vCPUs (AMD EPYC, Intel Xeon).", "r²SCAN relaxation in our DFT code, 128 runs (171 atoms): 134 to 730 s each on 16 vCPUs (AMD EPYC, Intel Xeon).", "HSE06 single point in our DFT code, 4 runs (171 atoms): 404 to 484 s each on 16 vCPUs (AMD EPYC)."]}